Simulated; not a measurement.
{"formula": "La2PdPtSb2", "space_group": "P3m1", "property": "plasma frequency and Fermi velocity", "method": {"name": "r²SCAN+rVV10", "program": "The DFT code and BoltzTraP2 26.3.1", "known_error": "In our tests on 28 metals, its plasma frequencies missed the measured ones by 13% in the median and were mostly too high, most of all in the magnets Fe and FeSn, at 1.7 and 2.6 times the measured."}, "notes": ["BoltzTraP2 interpolated the bands from 429 irreducible k-points. The sums over the Fermi surface are at 300 K, without spin–orbit coupling. The plasma frequency is Drude's, unscreened. All electrons are taken to have one mean free path λ, which isn't calculated. Correlations that make electrons heavier are left out."], "caution": "Some of these results are doubtful; see the notes after them.", "structure": {"cell": {"a": 4.59, "c": 8.252}, "sites": [["La", "1a", 0, 0, 0], ["La", "1a", 0, 0, 0.499], ["Pd", "1b", "1/3", "2/3", 0.7265], ["Pt", "1c", "2/3", "1/3", 0.2262], ["Sb", "1b", "1/3", "2/3", 0.2596], ["Sb", "1c", "2/3", "1/3", 0.7568]], "relaxed_in": "r²SCAN+rVV10", "starting_structure": "a calculated one from the Open Quantum Materials Database"}, "values": {"plasma_frequency_eV": 1.14, "rms_fermi_velocity_1e5_m_per_s": 2.62, "resistivity_times_mean_free_path_1e-16_ohm_m2": 127, "lowest_plasma_frequency_eV": 0.66, "highest_plasma_frequency_eV": 1.31, "resistivity_times_mean_free_path_along_best_axis_1e-16_ohm_m2": 98.4, "resistivity_times_mean_free_path_along_worst_axis_1e-16_ohm_m2": 295}, "ground_state": {"method": "r²SCAN+rVV10", "program": "dft", "energy_above_hull_meV_per_atom": 1, "magnetic_order": "none"}, "notes_on_the_results": {"notes": ["The plasma frequency is 1.31 eV in the ab plane and 0.66 along c, with a root mean square of 1.14. On their own k-mesh, these sums have 0.18 states per eV and atom at the Fermi level.", "The resistivity times λ is 98.4 × 10⁻¹⁶ Ω m² in the ab plane and 295 along c, with a harmonic mean of 127.", "In this method it has few carriers, whose number rests on a slight overlap of the bands, so these figures are only rough."]}, "run_times": {"this_property": ["r²SCAN+rVV10 single point with band energies (6 atoms, 375 k-points, bands at 69 k-points): 20 s on 4 vCPUs (AMD EPYC).", "r²SCAN+rVV10 single point with band energies, 4 runs (6 atoms, 375 k-points): from 11 s (bands at 168 k-points) to 19 s (bands at 320 k-points) on 16 vCPUs (AMD EPYC), summing to 60 s.", "BoltzTraP2, band interpolation and Boltzmann transport, 3 runs (6 atoms, 6 bands): from 4 s (69 irreducible k-points) to 6 s (429 irreducible k-points) on 4 vCPUs (AMD EPYC), summing to 14 s.", "Together these used 18 vCPU-minutes."]}}